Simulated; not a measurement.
{"series": "Monolayers of α-In₂Se₃'s type, with X–Al–Se–Al–Se from the bottom", "what_changes": "the element X", "about": "These values are gathered from the members' own records, and the series may have further members that aren't given here. A pair of members is compared in the methods that have both. The methods disagree on it if two put it in opposite orders, each by more than any stated margin, and it's otherwise too close to tell if one is within that margin. Signs are counted likewise. A percentage is null where the mean size is within the margin. Agreement between methods doesn't show that they're right.", "quantities": [{"quantity": "the size of the polarisation, in pC/m", "methods_and_checks": ["Plane-wave PAW DFT in VASP, for free-standing layers with static nuclei, each in its method's own structure. Any values in HSE06 or the RPA are instead single points on the r²SCAN+rVV10 structures. Each layer's type of structure is assumed, and it may never have been made in that form. The cell is hexagonal, with 5 atoms. In the polar form the planes are stacked as AbBcA from the bottom, so that the lower metal is fourfold and the upper one sixfold, and reversal swaps those. The polar shift is the middle anion's height over the metals' mean. A metal counts as sixfold if its second distance to that anion is under 1.38 times its first, unless both metals' are over 1.3 times and they have slid over 0.3 of the lattice constant from the stacking AbCaB. The barrier is the top of the path over the polar form, with that form's lattice held. Polarisations, energies and gaps weren't checked against measurements. r²SCAN+rVV10's polar displacements are 21% off those measured in bulk crystals."], "members": [{"member": "Al₂SSe₂ (S–Al–Se–Al–Se from the bottom)", "note": "In r²SCAN+rVV10, r²SCAN, PBEsol and LDA another form lies lower. Its two polarities differ, and r²SCAN+rVV10's barrier back is 90 meV. In PBEsol and LDA its energies are single points with 18×18 k-points, which is finer than in most cases.", "r²SCAN+rVV10": 17.94, "r²SCAN": 17.88, "PBEsol": 15.94, "LDA": 16.31, "HSE06": 17.95}, {"member": "Al₂Se₃", "note": "In PBEsol and LDA another form lies lower.", "r²SCAN+rVV10": 17.25, "r²SCAN": 17.14, "PBEsol": 15.82, "LDA": 16.05, "HSE06": 17.31}], "agreement": {"margin": 0.1, "all methods": {"on_each_member's_sign": {"agree": 2, "disagree": 0}, "on_each_pair's_order": {"agree": 1, "disagree": 0}}, "r²SCAN against r²SCAN+rVV10": {"on_each_member's_sign": {"agree": 2, "disagree": 0}, "on_each_pair's_order": {"agree": 1, "disagree": 0}, "mean_difference": -0.085, "mean_absolute_difference_as_percent_of_the_mean_size": 0.5, "mean_absolute_difference_in_changes_between_members_as_percent_of_their_mean_size": 7.2}, "PBEsol against r²SCAN+rVV10": {"on_each_member's_sign": {"agree": 2, "disagree": 0}, "on_each_pair's_order": {"agree": 1, "disagree": 0}, "mean_difference": -1.72, "mean_absolute_difference_as_percent_of_the_mean_size": 9.7, "mean_absolute_difference_in_changes_between_members_as_percent_of_their_mean_size": 82.6}, "LDA against r²SCAN+rVV10": {"on_each_member's_sign": {"agree": 2, "disagree": 0}, "on_each_pair's_order": {"agree": 1, "disagree": 0}, "mean_difference": -1.42, "mean_absolute_difference_as_percent_of_the_mean_size": 8.0, "mean_absolute_difference_in_changes_between_members_as_percent_of_their_mean_size": 62.3}, "HSE06 against r²SCAN+rVV10": {"on_each_member's_sign": {"agree": 2, "disagree": 0}, "on_each_pair's_order": {"agree": 1, "disagree": 0}, "mean_difference": 0.035, "mean_absolute_difference_as_percent_of_the_mean_size": 0.2, "mean_absolute_difference_in_changes_between_members_as_percent_of_their_mean_size": 7.2}}}, {"quantity": "the barrier to uniform reversal with the lattice held, in meV per cell", "methods_and_checks": ["Plane-wave PAW DFT in VASP, for free-standing layers with static nuclei, each in its method's own structure. Any values in HSE06 or the RPA are instead single points on the r²SCAN+rVV10 structures. Each layer's type of structure is assumed, and it may never have been made in that form. The cell is hexagonal, with 5 atoms. In the polar form the planes are stacked as AbBcA from the bottom, so that the lower metal is fourfold and the upper one sixfold, and reversal swaps those. The polar shift is the middle anion's height over the metals' mean. A metal counts as sixfold if its second distance to that anion is under 1.38 times its first, unless both metals' are over 1.3 times and they have slid over 0.3 of the lattice constant from the stacking AbCaB. The barrier is the top of the path over the polar form, with that form's lattice held. Polarisations, energies and gaps weren't checked against measurements. r²SCAN+rVV10's polar displacements are 21% off those measured in bulk crystals."], "members": [{"member": "Al₂SSe₂ (S–Al–Se–Al–Se from the bottom)", "note": "In r²SCAN+rVV10, r²SCAN, PBEsol and LDA another form lies lower. Its two polarities differ, and r²SCAN+rVV10's barrier back is 90 meV. In PBEsol and LDA its energies are single points with 18×18 k-points, which is finer than in most cases.", "r²SCAN+rVV10": 147.2, "r²SCAN": 163.11, "PBEsol": 99.17, "LDA": 99.13, "HSE06": 139.57}, {"member": "Al₂Se₃", "note": "In PBEsol and LDA another form lies lower.", "r²SCAN+rVV10": 144.93, "r²SCAN": 173.68, "PBEsol": 67.32, "LDA": 66.63, "HSE06": 139.08}], "agreement": {"margin": 0.5, "all methods": {"on_each_member's_sign": {"agree": 2, "disagree": 0}, "on_each_pair's_order": {"agree": 0, "disagree": 1}}, "r²SCAN against r²SCAN+rVV10": {"on_each_member's_sign": {"agree": 2, "disagree": 0}, "on_each_pair's_order": {"agree": 0, "disagree": 1}, "mean_difference": 22.3, "mean_absolute_difference_as_percent_of_the_mean_size": 15.3, "mean_absolute_difference_in_changes_between_members_as_percent_of_their_mean_size": 565.6}, "PBEsol against r²SCAN+rVV10": {"on_each_member's_sign": {"agree": 2, "disagree": 0}, "on_each_pair's_order": {"agree": 1, "disagree": 0}, "mean_difference": -62.8, "mean_absolute_difference_as_percent_of_the_mean_size": 43.0, "mean_absolute_difference_in_changes_between_members_as_percent_of_their_mean_size": 1303.1}, "LDA against r²SCAN+rVV10": {"on_each_member's_sign": {"agree": 2, "disagree": 0}, "on_each_pair's_order": {"agree": 1, "disagree": 0}, "mean_difference": -63.2, "mean_absolute_difference_as_percent_of_the_mean_size": 43.3, "mean_absolute_difference_in_changes_between_members_as_percent_of_their_mean_size": 1331.7}, "HSE06 against r²SCAN+rVV10": {"on_each_member's_sign": {"agree": 2, "disagree": 0}, "on_each_pair's_order": {"agree": 0, "disagree": 0, "too_close_to_tell": 1}, "mean_difference": -6.74, "mean_absolute_difference_as_percent_of_the_mean_size": 4.6, "mean_absolute_difference_in_changes_between_members_as_percent_of_their_mean_size": 78.4}}}, {"quantity": "the energy with sixfold metals and the middle anion centred (AbCaB) over the polar form's, on that form's lattice, in meV per cell", "methods_and_checks": ["Plane-wave PAW DFT in VASP, for free-standing layers with static nuclei, each in its method's own structure. Any values in HSE06 or the RPA are instead single points on the r²SCAN+rVV10 structures. Each layer's type of structure is assumed, and it may never have been made in that form. The cell is hexagonal, with 5 atoms. In the polar form the planes are stacked as AbBcA from the bottom, so that the lower metal is fourfold and the upper one sixfold, and reversal swaps those. The polar shift is the middle anion's height over the metals' mean. A metal counts as sixfold if its second distance to that anion is under 1.38 times its first, unless both metals' are over 1.3 times and they have slid over 0.3 of the lattice constant from the stacking AbCaB. The barrier is the top of the path over the polar form, with that form's lattice held. Polarisations, energies and gaps weren't checked against measurements. r²SCAN+rVV10's polar displacements are 21% off those measured in bulk crystals."], "members": [{"member": "Al₂SSe₂ (S–Al–Se–Al–Se from the bottom)", "note": "In r²SCAN+rVV10, r²SCAN, PBEsol and LDA another form lies lower. Its two polarities differ, and r²SCAN+rVV10's barrier back is 90 meV. In PBEsol and LDA its energies are single points with 18×18 k-points, which is finer than in most cases.", "r²SCAN+rVV10": 224.3, "r²SCAN": 265.51, "PBEsol": 58.18, "LDA": 54.16, "HSE06": 227.92}, {"member": "Al₂Se₃", "note": "In PBEsol and LDA another form lies lower.", "r²SCAN+rVV10": 288.39, "r²SCAN": 333.39, "PBEsol": 119.89, "LDA": 114.41, "HSE06": 295.13}], "agreement": {"margin": 0.5, "all methods": {"on_each_member's_sign": {"agree": 2, "disagree": 0}, "on_each_pair's_order": {"agree": 1, "disagree": 0}}, "r²SCAN against r²SCAN+rVV10": {"on_each_member's_sign": {"agree": 2, "disagree": 0}, "on_each_pair's_order": {"agree": 1, "disagree": 0}, "mean_difference": 43.1, "mean_absolute_difference_as_percent_of_the_mean_size": 16.8, "mean_absolute_difference_in_changes_between_members_as_percent_of_their_mean_size": 5.9}, "PBEsol against r²SCAN+rVV10": {"on_each_member's_sign": {"agree": 2, "disagree": 0}, "on_each_pair's_order": {"agree": 1, "disagree": 0}, "mean_difference": -167.0, "mean_absolute_difference_as_percent_of_the_mean_size": 65.3, "mean_absolute_difference_in_changes_between_members_as_percent_of_their_mean_size": 3.7}, "LDA against r²SCAN+rVV10": {"on_each_member's_sign": {"agree": 2, "disagree": 0}, "on_each_pair's_order": {"agree": 1, "disagree": 0}, "mean_difference": -172.0, "mean_absolute_difference_as_percent_of_the_mean_size": 67.1, "mean_absolute_difference_in_changes_between_members_as_percent_of_their_mean_size": 6.0}, "HSE06 against r²SCAN+rVV10": {"on_each_member's_sign": {"agree": 2, "disagree": 0}, "on_each_pair's_order": {"agree": 1, "disagree": 0}, "mean_difference": 5.18, "mean_absolute_difference_as_percent_of_the_mean_size": 2.0, "mean_absolute_difference_in_changes_between_members_as_percent_of_their_mean_size": 4.9}}}, {"quantity": "the polar shift, in Å", "methods_and_checks": ["Plane-wave PAW DFT in VASP, for free-standing layers with static nuclei, each in its method's own structure. Any values in HSE06 or the RPA are instead single points on the r²SCAN+rVV10 structures. Each layer's type of structure is assumed, and it may never have been made in that form. The cell is hexagonal, with 5 atoms. In the polar form the planes are stacked as AbBcA from the bottom, so that the lower metal is fourfold and the upper one sixfold, and reversal swaps those. The polar shift is the middle anion's height over the metals' mean. A metal counts as sixfold if its second distance to that anion is under 1.38 times its first, unless both metals' are over 1.3 times and they have slid over 0.3 of the lattice constant from the stacking AbCaB. The barrier is the top of the path over the polar form, with that form's lattice held. Polarisations, energies and gaps weren't checked against measurements. r²SCAN+rVV10's polar displacements are 21% off those measured in bulk crystals."], "members": [{"member": "Al₂SSe₂ (S–Al–Se–Al–Se from the bottom)", "note": "In r²SCAN+rVV10, r²SCAN, PBEsol and LDA another form lies lower. Its two polarities differ, and r²SCAN+rVV10's barrier back is 90 meV. In PBEsol and LDA its energies are single points with 18×18 k-points, which is finer than in most cases.", "r²SCAN+rVV10": 0.349, "r²SCAN": 0.349, "PBEsol": 0.366, "LDA": 0.364}, {"member": "Al₂Se₃", "note": "In PBEsol and LDA another form lies lower.", "r²SCAN+rVV10": 0.357, "r²SCAN": 0.356, "PBEsol": 0.376, "LDA": 0.374}], "agreement": {"margin": 0.01, "all methods": {"on_each_member's_sign": {"agree": 2, "disagree": 0}, "on_each_pair's_order": {"agree": 0, "disagree": 0, "too_close_to_tell": 1}}, "r²SCAN against r²SCAN+rVV10": {"on_each_member's_sign": {"agree": 2, "disagree": 0}, "on_each_pair's_order": {"agree": 0, "disagree": 0, "too_close_to_tell": 1}, "mean_difference": -0.0005, "mean_absolute_difference_as_percent_of_the_mean_size": 0.1, "mean_absolute_difference_in_changes_between_members_as_percent_of_their_mean_size": null}, "PBEsol against r²SCAN+rVV10": {"on_each_member's_sign": {"agree": 2, "disagree": 0}, "on_each_pair's_order": {"agree": 0, "disagree": 0, "too_close_to_tell": 1}, "mean_difference": 0.018, "mean_absolute_difference_as_percent_of_the_mean_size": 5.1, "mean_absolute_difference_in_changes_between_members_as_percent_of_their_mean_size": null}, "LDA against r²SCAN+rVV10": {"on_each_member's_sign": {"agree": 2, "disagree": 0}, "on_each_pair's_order": {"agree": 0, "disagree": 0, "too_close_to_tell": 1}, "mean_difference": 0.016, "mean_absolute_difference_as_percent_of_the_mean_size": 4.5, "mean_absolute_difference_in_changes_between_members_as_percent_of_their_mean_size": null}}}, {"quantity": "the gap, in eV", "methods_and_checks": ["Plane-wave PAW DFT in VASP, for free-standing layers with static nuclei, each in its method's own structure. Any values in HSE06 or the RPA are instead single points on the r²SCAN+rVV10 structures. Each layer's type of structure is assumed, and it may never have been made in that form. The cell is hexagonal, with 5 atoms. In the polar form the planes are stacked as AbBcA from the bottom, so that the lower metal is fourfold and the upper one sixfold, and reversal swaps those. The polar shift is the middle anion's height over the metals' mean. A metal counts as sixfold if its second distance to that anion is under 1.38 times its first, unless both metals' are over 1.3 times and they have slid over 0.3 of the lattice constant from the stacking AbCaB. The barrier is the top of the path over the polar form, with that form's lattice held. Polarisations, energies and gaps weren't checked against measurements. r²SCAN+rVV10's polar displacements are 21% off those measured in bulk crystals."], "members": [{"member": "Al₂SSe₂ (S–Al–Se–Al–Se from the bottom)", "note": "In r²SCAN+rVV10, r²SCAN, PBEsol and LDA another form lies lower. Its two polarities differ, and r²SCAN+rVV10's barrier back is 90 meV. In PBEsol and LDA its energies are single points with 18×18 k-points, which is finer than in most cases.", "r²SCAN+rVV10": 1.577, "r²SCAN": 1.624, "PBEsol": 1.126, "PBEsol with spin–orbit coupling": 1.03, "LDA": 1.059, "HSE06": 1.983}, {"member": "Al₂Se₃", "note": "In PBEsol and LDA another form lies lower.", "r²SCAN+rVV10": 2.016, "r²SCAN": 2.057, "PBEsol": 1.553, "PBEsol with spin–orbit coupling": 1.489, "LDA": 1.51, "HSE06": 2.385}], "agreement": {"margin": 0.02, "all methods": {"on_each_member's_sign": {"agree": 2, "disagree": 0}, "on_each_pair's_order": {"agree": 1, "disagree": 0}}, "r²SCAN against r²SCAN+rVV10": {"on_each_member's_sign": {"agree": 2, "disagree": 0}, "on_each_pair's_order": {"agree": 1, "disagree": 0}, "mean_difference": 0.044, "mean_absolute_difference_as_percent_of_the_mean_size": 2.4, "mean_absolute_difference_in_changes_between_members_as_percent_of_their_mean_size": 1.4}, "PBEsol against r²SCAN+rVV10": {"on_each_member's_sign": {"agree": 2, "disagree": 0}, "on_each_pair's_order": {"agree": 1, "disagree": 0}, "mean_difference": -0.457, "mean_absolute_difference_as_percent_of_the_mean_size": 25.4, "mean_absolute_difference_in_changes_between_members_as_percent_of_their_mean_size": 2.7}, "PBEsol with spin–orbit coupling against r²SCAN+rVV10": {"on_each_member's_sign": {"agree": 2, "disagree": 0}, "on_each_pair's_order": {"agree": 1, "disagree": 0}, "mean_difference": -0.537, "mean_absolute_difference_as_percent_of_the_mean_size": 29.9, "mean_absolute_difference_in_changes_between_members_as_percent_of_their_mean_size": 4.6}, "LDA against r²SCAN+rVV10": {"on_each_member's_sign": {"agree": 2, "disagree": 0}, "on_each_pair's_order": {"agree": 1, "disagree": 0}, "mean_difference": -0.512, "mean_absolute_difference_as_percent_of_the_mean_size": 28.5, "mean_absolute_difference_in_changes_between_members_as_percent_of_their_mean_size": 2.7}, "HSE06 against r²SCAN+rVV10": {"on_each_member's_sign": {"agree": 2, "disagree": 0}, "on_each_pair's_order": {"agree": 1, "disagree": 0}, "mean_difference": 0.387, "mean_absolute_difference_as_percent_of_the_mean_size": 21.6, "mean_absolute_difference_in_changes_between_members_as_percent_of_their_mean_size": 8.4}}}]}